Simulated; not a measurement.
{"formula": "Sr8PtAu2", "space_group": "C2/m", "property": "orbital make-up of the electronic states", "method": {"name": "r²SCAN, with Löwdin's projections of the states", "program": "our DFT code", "known_error": "In our tests on 61 crystals, our DFT code and VASP agreed within 0.05 eV on a centre and 1 point on a share nine times in ten, but another choice of orbitals often changes a share by 10 to 60% of itself, and typically moves a centre by 0.1 eV, or by 0.3 for an early metal's d and 0.7 for a metal's p."}, "notes": ["Our DFT code projects the states on free atoms' orbitals, made orthogonal by Löwdin's method, and our own script averages over energy, so counts and shares are approximate.", "A shell's centre is the mean energy of the middle 80% of its filled states, over all its element's atoms, and its marks are the means around their 10% and 90% points. Its count includes its share of the bonds, so a formally empty shell has one too.", "Energies are from the Fermi level, and states are counted down to −12 eV. A shell may have gaps between its marks, so its centre is a mean and needn't be a level. Weight in a distant band can pull a mark far out, and the centre too.", "Densities of states are of both spins, and are converged to about 5%, except beside narrow peaks and in dips. Those at the Fermi level are averaged over about 0.1 eV, so beside a steep edge they take in its tail.", "The rest of the states lies in shells that aren't named, such as most elements' outer s, or in no orbital, as between the atoms. Most metals' empty p shells aren't projected on, so their neighbours' counts and shares take in part of that weight.", "The empty d shell of Sr is projected on for the shares, and not for the counts.", "The d shell of Sr is wide enough to take in part of the neighbours' states, so its weight at the Fermi level can be too high.", "These states are calculated without spin–orbit coupling, which would split Au 5d and Pt 5d."], "values": {"filled_shells": {"Pt 5d": {"electrons_per_atom": 9.6, "centre_eV": -3.15, "lower_mark_eV": -3.3, "upper_mark_eV": -3.1}, "Au 5d": {"electrons_per_atom": 9.9, "centre_eV": -4.8, "lower_mark_eV": -4.9, "upper_mark_eV": -4.7}}, "states_at_the_fermi_level_per_eV_per_atom": 0.67, "mean_states_per_eV_per_atom_in_ranges_from_the_fermi_level": {"−1.5 to 0 eV": 0.54, "−0.3 to 0 eV": 0.58, "0 to 0.3 eV": 0.86, "0 to 1.5 eV": 1.13}, "shares_at_the_fermi_level_percent": {"Sr 4d": 69, "Au 5d": 1, "Pt 5d": 1, "the rest": 30}, "states_at_the_fermi_level_per_eV_per_atom_of_its_element": {"Sr 4d": 0.63, "Pt 5d": 0.061, "Au 5d": 0.031}}, "structure": {"cell": {"a": 13.453, "b": 9.691, "c": 7.443, "beta": 107.92}, "sites": [["Sr", "4i", 0.1353, 0, 0.7529], ["Sr", "4i", 0.421, 0, 0.2324], ["Sr", "8j", 0.1439, 0.2042, 0.2524], ["Pt", "2a", 0, 0, 0], ["Au", "4i", 0.3152, 0, 0.5565]], "relaxed_in": "r²SCAN", "starting_structure": "a calculated one from the Alexandria database"}, "ground_state": {"method": "r²SCAN", "program": "our DFT code", "energy_above_hull_meV_per_atom": 20, "magnetic_order": "none"}, "notes_on_the_results": {"notes": ["Within 1.5 eV of the Fermi level the density of states, per eV and atom and averaged over about 0.1 eV, is highest (1.36) at +1.05 eV. Within 1.5 eV of the Fermi level it is lowest (0.33) at −1.05 eV."]}, "run_times": {"this_property": ["Our DFT code, r²SCAN single point with density of states, 2 runs (11 atoms, 5×5×5 k-mesh, 810-point k-mesh for the density of states): 56 to 59 s each on 16 vCPUs (AMD EPYC).", "Of these, the runs added for the analysis of the shells (methods run: r²SCAN) used 16 vCPU-minutes.", "Of these, the runs added for the analysis of the Fermi level (methods run: r²SCAN) used 15 vCPU-minutes.", "A calculation may also rest on runs that weren't added for it."]}}